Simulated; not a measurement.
{"formula": "MnInO3", "space_group": "P2_1/m", "property": "magnetic ground state among collinear orders", "method": {"name": "r²SCAN+U (U = 1.7 eV on Mn)", "program": "dft", "known_error": "On oxides and halides with a U in our tests, it told rightly whether a magnet has a net moment or is an antiferromagnet in 158 of 184, missed measured ordered moments by 0.3 μB on average, and gave an order to 10 of 11 that really have none. Its competing phases and elements may have used any of our builds. Put on one zero, their energies agreed within 0.13 meV per atom in nine of ten, but about one magnetic run in fifty ended in another state."}, "notes": ["The moments are spins alone, and a site's is that within a sphere whose radius is about 0.4 of its atom's shortest bond.", "A label such as O3 counts that element's sites, in the structure's order.", "Another structure of this formula, one from the Materials Project in space group P6_3cm, lies 65 meV per atom below the crystal.", "In our tests on oxides, the gap in r²SCAN with a U missed measured ones by 0.5 eV on average, and was about as often too wide as too narrow."], "caution": "Some of these results are doubtful; see the notes after them.", "values": {"magnetic_order": "antiferromagnetic", "kind_of_order_is_decided_in_this_method": true, "net_moment_μB_per_formula_unit": 0.0, "site_moments_μB": {"Mn": [3.2, -3.2], "O3": [0.05, -0.05]}, "list_of_orders": [{"order": "the ground state's order (spins opposed in all of the Mn–Mn pairs at 3.13 Å, all at 3.61 Å, none at 3.64 Å and none at 5.92 Å)", "energy_meV_per_magnetic_atom": -28}, {"order": "spins opposed in all of the Mn–Mn pairs at 3.13 Å, all at 3.61 Å, none at 3.64 Å and all at 5.92 Å", "energy_meV_per_magnetic_atom": -28}, {"order": "spins opposed in all of the Mn–Mn pairs at 3.13 Å, none at 3.61 Å, none at 3.64 Å and none at 5.92 Å", "energy_meV_per_magnetic_atom": -22}, {"order": "spins opposed in all of the Mn–Mn pairs at 3.13 Å, none at 3.61 Å, none at 3.64 Å and all at 5.92 Å", "energy_meV_per_magnetic_atom": -22}, {"order": "parallel spins", "energy_meV_per_magnetic_atom": 0}, {"order": "spins opposed in half of the Mn–Mn pairs at 3.13 Å, half at 3.61 Å, all at 3.64 Å and none at 5.92 Å", "energy_meV_per_magnetic_atom": 4.5}]}, "structure": {"cell": {"a": 5.64, "b": 3.634, "c": 5.953, "beta": 104.39}, "sites": [["Mn", "2e", 0.2233, 0.25, 0.4951], ["In", "2e", 0.7538, 0.25, 0.0282], ["O", "2e", 0.1452, 0.25, 0.1627], ["O", "2e", 0.3804, 0.25, 0.8228], ["O", "2e", 0.8222, 0.25, 0.4799]], "relaxed_in": "r²SCAN+U (U = 1.7 eV on Mn)", "starting_structure": "a calculated one from the Alexandria database"}, "ground_state": {"method": "r²SCAN+U", "program": "dft", "energy_above_hull_meV_per_atom": 66}, "notes_on_the_results": {"notes": ["By their coarse meshes of k-points, the list's energies can be several meV off.", "Spins are opposed in all of the Mn–Mn pairs at 3.12 Å and in all at 3.60 Å. The spins form alternating (100) layers, 2.4 to 3.0 Å apart. The pairs that O bridges at over 140° are Mn–O–Mn at 3.63 Å (160°), all parallel.", "This is the lowest state found from 12 collinear starts. The list's distances and energies, per Mn, are from rougher runs with fewer k-points, on the structure relaxed from parallel spins. With the two compared states relaxed and with the full k-points, this state lies 29 meV per Mn below parallel spins. The list leaves out further states, from −17.6 up.", "The electrons with a U may settle in several states, and this is the lowest that a search found in this cell."]}}